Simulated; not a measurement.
{"formula": "MoCr2", "space_group": "Cmcm", "property": "relaxed structure and formation energy", "method": {"name": "r²SCAN", "program": "dft", "known_error": "On magnetic metals in our tests, it missed measured formation enthalpies by 0.08 eV per atom and volumes by 2% on average. Its competing phases and elements may have used any of our builds. Put on one zero, their energies agreed within 0.13 meV per atom in nine of ten, but about one magnetic run in fifty ended in another state."}, "notes": ["A learned potential took the relaxation's first steps, and DFT finished it. No distortion of lower symmetry was looked for, except any that an order of spins or orbitals brings, so the crystal may be unstable against one.", "The hull is built from a list of measured and predicted phases of these elements, in the same method. Most of those were relaxed by a learned potential and then loosely by DFT, which in a few left the potential's cell as it was.", "In our tests the cohesive energies of 22 transition metals missed by 0.4 eV per atom on average, and a compound carries its elements' errors in proportion.", "The states at the Fermi level are averaged over about 0.1 eV.", "A label such as Cr1 counts that element's sites, in the structure's order.", "The formation energy is relative to bcc Mo and antiferromagnetic bcc Cr.", "Our list of phases has no other structure of this formula, so none was compared.", "r²SCAN puts the magnetic metals Cr, Fe and Co too low in energy beside many of their compounds, so one that has been made can seem unstable, most of all where that element is among its competing phases. In our tests, the formation energies of CoSb, Co₂P, Zr₂Co, HfCo₂, FeGe, FeSi and Cr₃Si lay about 0.1 to 0.2 eV per atom above measured ones, but those of Pt's alloys with Cr or Fe (CrPt₃, FePt, FePt₃ and Fe₃Pt) lay about as far below.", "r²SCAN can give a metal moments that are too large, or that the real one lacks, and can choose the wrong order."], "values": {"formation_energy_eV_per_atom": 0.146, "energy_above_hull_meV_per_atom": 146, "cohesive_energy_eV_per_atom": 4.06, "band_gap_eV": 0.0, "states_at_fermi_level_per_eV_per_atom": 0.28, "unenhanced_sommerfeld_coefficient_mJ_per_K2_per_mol_of_atoms": 0.67, "density_g_per_cm3": 8.13, "volume_Å3_per_atom": 13.61, "magnetic_order": "antiferromagnetic", "kind_of_order_is_decided_in_this_method": true, "net_moment_μB_per_formula_unit": 0.0, "dimensions_of_bonding": 3, "is_polar": false, "nearest_neighbours_Å": {"Mo–Cr": 2.57}, "neighbours": {"Mo": "10 Cr (8 at 2.57 to 2.63 and 2 at 3.00 Å) and 4 Mo (2 at 3.01 and 2 at 3.04 Å)", "Cr1": "6 Mo (4 at 2.60 and 2 at 2.63 Å) and 8 Cr (2 at 2.62 and 6 at 2.99 to 3.01 Å)", "Cr2": "4 Mo (2 at 2.57 and 2 at 3.00 Å) and 10 Cr (6 at 2.60 to 2.62 and 4 at 2.99 to 3.01 Å)"}, "lowest_mixture_of_other_formulas": [{"formula": "Cr", "share_of_atoms": 0.667}, {"formula": "Mo", "share_of_atoms": 0.333}], "energy_above_that_mixture_meV_per_atom": 146}, "structure": {"cell": {"a": 3.014, "b": 12.769, "c": 4.243}, "sites": [["Mo", "4c", 0, 0.0853, 0.25], ["Cr", "4c", 0, 0.4167, 0.25], ["Cr", "4c", 0, 0.7488, 0.25]], "relaxed_in": "r²SCAN", "before_relaxation": {"source": "a calculated one from the Alexandria database", "space_group": "Cmcm", "cell": {"a": 2.979, "b": 12.528, "c": 4.21}, "sites": [["Mo", "4c", 0, 0.086, 0.25], ["Cr", "4c", 0, 0.4123, 0.25], ["Cr", "4c", 0, 0.7523, 0.25]]}}, "notes_on_the_results": {"notes": ["Its electrons could fill whole bands, but these overlap the next by at least 1.37 eV."]}, "run_times": {"relaxation_and_ground_state": ["The learned potential PET-OMat, first guess at the structure, which DFT may not use (6 atoms): 5 s on 4 vCPUs (AMD EPYC).", "r²SCAN single point, 26 runs: from 11 s (6 atoms, 480 k-points, light settings) to 60 s (12 atoms, 240 k-points, spin-polarised, light settings) on 4 vCPUs (Intel Xeon), summing to 13 min.", "r²SCAN single point, 11 runs (12 atoms, spin-polarised): from 13 s (240 k-points, light settings) to 32 s (540 k-points) on 16 vCPUs (Intel Xeon), summing to 3.7 min.", "r²SCAN relaxation (6 atoms, 560 k-points, 5 steps): 24 s on 4 vCPUs (Intel Xeon).", "r²SCAN relaxation, 7 runs: from 8 s (6 atoms, 1,120 k-points, 4 steps) to 49 s (6 atoms, 560 k-points, spin-polarised, 9 steps) on 16 vCPUs (Intel Xeon), summing to 3.2 min.", "r²SCAN single point, 2 runs (6 atoms, spin-polarised, light settings): 90 s (360 k-points) and 5.6 min (400 k-points) on 4 vCPUs (Intel Xeon).", "r²SCAN single point (12 atoms, 200 k-points, spin-polarised, light settings): 6.0 min on 16 vCPUs (Intel Xeon).", "r²SCAN single point with band energies (12 atoms, 540 k-points, bands at 249 k-points, spin-polarised): 26 s on 16 vCPUs (Intel Xeon).", "Together these used 4.9 vCPU-hours."]}}